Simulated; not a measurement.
{"formula": "Rb3MnSc2S6", "space_group": "C2/m", "property": "band gap", "method": {"name": "HSE06, without phonons or spin–orbit coupling", "program": "dft", "known_error": "In our tests on 44 magnetic insulators of 3d metals, HSE06 missed the measured gap, mostly an edge of absorption, by 0.7 eV on average, and was usually too wide."}, "notes": ["Whether the gap is direct is judged in the zone of the magnetic cell, which is twice as large as the crystal's primitive cell and folds its bands.", "The remaining notes are on the crystal's structure and ground state.", "r²SCAN can choose the wrong magnetic order, or give one to a crystal that really has none."], "caution": "The crystal's structure or ground state is in some doubt; see the notes after the results.", "values": {"band_gap_eV": 1.42, "gap_type": "indirect", "least_direct_gap_eV": 1.46}, "structure": {"cell": {"a": 6.752, "b": 11.217, "c": 7.916, "beta": 107.38}, "sites": [["Rb", "2a", 0, 0, 0], ["Rb", "4g", 0, 0.3283, 0], ["Mn", "2d", 0, 0.5, 0.5], ["Sc", "4h", 0, 0.1628, 0.5], ["S", "4i", 0.2216, 0, 0.6936], ["S", "8j", 0.2144, 0.3416, 0.6741]], "relaxed_in": "r²SCAN", "starting_structure": "a calculated one from the Alexandria database"}, "ground_state": {"method": "r²SCAN", "program": "dft", "energy_above_hull_meV_per_atom": 58, "band_gap_eV": 0.72, "magnetic_order": "antiferromagnetic", "kind_of_order_is_decided_in_this_method": false}, "notes_on_the_results": {"notes": ["The remaining notes are on the crystal's structure and ground state.", "The magnetic order is undecided, since the lowest states are too close to rank with confidence.", "The gap depends on the order: in r²SCAN and on the same k-points, another state, with a net moment of 4.0 μB per formula unit, has a gap that is 0.09 eV narrower."]}, "run_times": {"this_property": ["HSE06 single point with band energies (24 atoms, 18 k-points, bands at 8 k-points, spin-polarised): 80 s on 32 vCPUs (Intel Xeon)."]}}